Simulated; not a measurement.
{"formula": "InSn2S4", "space_group": "Cmmm", "property": "optical response and colour of a metal", "method": {"name": "r²SCAN", "program": "dft", "known_error": "In our tests on 21 metals, its reflectance near 633 nm missed the measured one by 4 percentage points in the median, but by 19 to 28 in copper, TiN and AuAl₂, and in an earlier test by 38 in VN."}, "notes": ["The spectrum is that of independent particles, without local fields or spin–orbit coupling. The free electrons' damping isn't calculated, but taken as 0.1 eV. The transitions between bands are smeared by 0.1 eV, and their lifetimes, which would smooth peaks and dips, are left out.", "A reflectance is a flat surface's at normal incidence, and the colour is that of its mirror reflection in daylight. They and ε are means over polarisations. The film is free-standing and has that mean ε, and the sunlight is AM1.5G. The sphere is far smaller than the wavelength, and a value for a range is a mean over photon energy.", "The lowest plasmon is taken as the first energy at which ε₁ rises through zero with an ε₂ under 2, or under 5 if that zero is sharp. The strongest peak of energy loss can lie far higher."], "structure": {"cell": {"a": 8.021, "b": 10.921, "c": 3.864}, "sites": [["In", "2a", 0, 0, 0], ["Sn", "4f", 0.25, 0.25, 0.5], ["S", "4h", 0.2261, 0, 0.5], ["S", "4i", 0, 0.2465, 0]], "relaxed_in": "r²SCAN", "starting_structure": "a calculated one from the Alexandria database"}, "values": {"unscreened_plasma_energy_of_free_electrons_eV": 3.77, "least_unscreened_plasma_energy_over_polarisations_eV": 3.6, "polarisation_of_plasmon_and_onset": "along b", "lowest_plasmon_eV": 1.19, "interband_onset_eV": null, "width_of_clear_window_above_plasmon_eV": 0.24, "reflectance_percent": {"450 nm": 38, "550 nm": 36, "633 nm": 34, "650 nm": 33}, "permittivity_at_633_nm": {"ε1": 10, "ε2": 7.6}, "interband_ε2": {"0.5 eV": 2.9, "0.75 eV": 1.4, "1 eV": 0.75, "1.25 eV": 0.55, "1.5 eV": 2.5, "2 eV": 7.8, "3 eV": 10, "5 eV": 9.6}, "colour_CIELAB": {"L*": 66, "a*": 1, "b*": -3, "C*": 3}, "sunlight_absorbed_by_an_opaque_piece_percent": 62, "daylight_through_a_10_nm_film_percent": 42, "width_of_hyperbolic_range_eV": 0.03, "absorption_of_a_small_sphere_in_water_um2_per_um3": {"400 to 700 nm": 11, "700 to 1350 nm": 9.6}, "mean_interband_ε2_from_800_to_2500_nm": 1.3}, "ground_state": {"method": "r²SCAN", "program": "dft", "energy_above_hull_meV_per_atom": 58, "magnetic_order": "none"}, "notes_on_the_results": {"notes": ["The free electrons' plasma energy is 3.77 eV (3.6 along a, 4.0 along b and 3.7 along c). The plasmon is given for light polarised along b, where the crystal conducts best. With the transitions between bands, the lowest plasmon lies at 1.19 eV, where that polarisation's ε₁ rises through zero and ε₂, with the free electrons' part, is 1.6. By axis, the lowest plasmons are: 1.02 eV along a, 1.19 eV along b and 1.09 eV along c.", "Up to 8 eV, the mean ε₂ of the transitions between bands has a local peak of 12 at 2.8 eV. For light polarised along b, the ε₂ of the transitions between bands is already over 1 at 0.3 eV, the lowest energy that is looked at, so no onset is given. But it falls under 1 higher up. Counting only energies below 5 eV, it stays there longest from 0.98 eV, and that stretch ends at 1.44 eV. It stays under 1 from the plasmon up to 1.44 eV, which is a clear window of 0.24 eV.", "At 633 nm, depending on the polarisation, it reflects 38% along a, 29% along b and 35% along c, a contrast of 9 points.", "Between 0.5 and 5 eV, a small sphere of it in water absorbs with its most prominent peak at 0.97 eV, where its cross-section for each volume is 32 μm² per μm³ and ε is −3.5 + 1.9i for the polarisation that absorbs most. By 5 eV that cross-section has risen further, to 47. The sphere's plasmon needs ε₁ near −3.5 and a small ε₂.", "From 6.11 eV to 7.19 eV, ε₁ is negative for one polarisation and positive for another, and that is the widest of several such stretches. But to count as hyperbolic it has to be larger in size than ε₂ in both, and no such range is 0.05 eV wide. Within that stretch it comes nearest at 6.86 eV, where ε is 1.0 + 4.5i along a, 0.52 + 5.9i along b and −0.96 + 4.3i along c."]}, "run_times": {"this_property": ["r²SCAN single point with independent-particle optics (7 atoms, 336 k-points, 84-point k-mesh for the optics, 81 bands, k·p interpolation between the k-points): 43 s on 4 vCPUs (AMD EPYC)."]}}